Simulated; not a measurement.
{"what": "Modifying a surface, as before an etch: added O, on bare Pt(111)", "coverage": "12 O atoms in the cell, which is 15.0 per nm², or 1 for each (1×1) cell of the unreconstructed face", "series": "The coverage changes, through 1, 3, 4, 6, 9, 12, 18 and 24 in the cell.", "method": "Plane-wave PAW DFT in our DFT code, with a smooth cutoff centred on 570 eV, a shifted 4×4 mesh, a dipole correction, and Gaussian smearing of 0.2 eV, extrapolated to zero. Slabs and gases were relaxed in r²SCAN+rVV10. RPBE and rev-vdW-DF2 are single points on the r²SCAN+rVV10 structures and lattice, and of those only rev-vdW-DF2 has dispersion. The cell keeps the untreated lattice, so a modified layer can be strained. Energies have no zero-point, thermal or spin–orbit terms, and none is a barrier. Each slab's energy had a search for lower electronic states, spin-polarised ones included. Each gas is the lowest of a few shapes, in each functional's own lowest spin, which needn't be the measured ground state.", "starting_surface": "Pt₆₀, over 80.1 Å². The slab was cut from the bulk crystal, with 5 atomic layers. The lowest 2 are held at the bulk's places.", "search": "Basin hopping with short anneals, on the learned potentials PET-MAD-XS and PET-MAD-S (1.6), which have no spin, tried 21,437 structures, with the added atoms on the surface, in its bonds and beneath it. From the lowest, 200 more were tried on another learned potential. The lowest structures on like materials and at a lower coverage (repeated at other sites) were also tried here, first on a learned potential. The surface's own atoms could move, but none was added or lost. A structure didn't count if a molecule had come off, if two like added atoms had bonded, if one lay among the held atoms, or if it stood over 6 Å above the starting top. DFT calculated 19 of them and relaxed 4, with PET-MAD-S choosing the optimiser's steps. The lowest in this cell needn't be the real surface's form, nor one that it can reach.", "known_errors": "This kind's check against measurements passed for structures, and missed for energies and levels. In r²SCAN+rVV10, 25 bond lengths of adatoms on metals, Si and Ge were off by a mean 1.3% (0.03 Å), and the commonest site was right in all 30 layers, though for I on Ni(100) the lowest structure was a rebuilt one, and not the measured overlayer. It overbound H, O, Cl and I on metals by a mean 12% of the bond to the free atom (0.41 eV in 14 cases, against a mark of 8%), and by 28% in the four with a halogen. On those 14, rev-vdW-DF2 erred by 12% and RPBE by 5%. They take the lowest calculated coverage, which can be below the measured one. In r²SCAN+rVV10, eight changes of a work function, ionisation energy or electron affinity were off by a mean 38% (0.51 eV, against a mark of 25%), and 11 of 12 measured signs were right. The largest error was 87% (2.6 eV), for O on diamond, where the search found a rebuilt layer that the real surface needn't have. Against nine measured enthalpies of reactions among main-group gases, the bare electronic energies were off by a mean 2% (0.16 eV) in r²SCAN+rVV10, 8% in RPBE, 5% in rev-vdW-DF2 and 2% in HSE06. Against four of tungsten's fluorides, which also lack spin–orbit coupling, r²SCAN+rVV10 overbound by a mean 7% (0.9 eV). Removal energies haven't been checked against measurements, and aren't etch rates. They can jump by several eV between coverages, with how well the hole heals. Of about 1,600 whose remaining atoms another calculation also reached, a fifth were over 10% lower with the rest in its lowest known form. RPBE's removal energies can be far below the others'. In one test each on Si, TiN and HfO₂, relaxing the slabs in RPBE at its own volume raised them by 1, 5 and 19% (up to 0.65 eV), which closed under a fifth of that difference. A second search, twice as hard and from another seed, ended over 0.05 eV a cell above or below the first in 3 of 78 plain overlayers, and in 33 of 76 rebuilt layers. Those 33 differed by a median 3% of the mean reaction energy (0.04 eV), and four by over 10%. On the same structures and one k-point, VASP differed from our DFT code by a mean 0.7% in both 173 reaction energies (0.01 eV) and 100 removal energies (0.03 eV). Lower structures can still have been missed. A rebuilt layer's shift of levels depends on the structure that its search ended in, which all the methods share. In 76 such layers a second search moved it by a mean 22% (0.24 eV) in r²SCAN+rVV10, and by up to 2 eV, with a change of sign. It moved 78 plain overlayers' shifts by a mean 4%, and seven of those by 0.05 to 0.5 eV.", "doubts": ["Some of these results are doubtful; see the notes after them."], "lowest_structure_in_r²SCAN+rVV10": "Back bonds broken in the cell: 22. Added atoms that lie beneath a neighbour: 4. Atoms other than H, N, O, S and halogens that lie over 1.2 Å from the starting places that they best match: 4 Pt (up to 2.1 Å; 4 lifted by over 1.5 Å, and at most 2.1).", "reaction_energies_eV (negative is downhill)": [{"reaction": "1/2 O₂(g) → O(surface)", "mean_from_the_starting_surface": {"r²SCAN+rVV10": -0.91, "RPBE": -0.4, "rev-vdW-DF2": -0.85}, "methods_on_its_sign": "they agree", "mean_from_9_to_12_in_the_cell": {"r²SCAN+rVV10": -0.63, "RPBE": -0.17, "rev-vdW-DF2": -0.63}}, {"reaction": "O(g) → O(surface)", "mean_from_the_starting_surface": {"r²SCAN+rVV10": -3.74, "RPBE": -3.3, "rev-vdW-DF2": -3.93}, "methods_on_its_sign": "they agree"}, {"reaction": "H₂O(g) → O(surface) + H₂(g)", "mean_from_the_starting_surface": {"r²SCAN+rVV10": 1.58, "RPBE": 1.96, "rev-vdW-DF2": 1.57}, "methods_on_its_sign": "they agree"}], "taking_off_an_atom": {"about": "The energy to take one atom of the surface into the gas, alone or with ligands from within 5 Å. PET-MAD-S ranked up to 12 unlike atoms that have enough within that reach, mostly with only their own and the nearest others, and DFT relaxed what the easiest of those left behind. That had no further search, so each value is an upper bound on its reaction's energy in this cell. A lone atom was taken from a modified site. Bonds and moves are net changes, since a like atom can drop into the hole. Only these products were tried.", "from_this_surface": [{"leaves_as": "Pt(g)", "its_unpaired_electrons_in_r²SCAN+rVV10": 2, "energy_eV": {"r²SCAN+rVV10": 6.87, "RPBE": 5.31, "rev-vdW-DF2": 6.6}, "methods_on_the_sign": "they agree", "bonds_cut": {"Pt–Pt": 7, "Pt–O": 2}, "net_bonds_gained_by_the_rest": {"Pt–O": 1, "Pt–Pt": 1}, "atoms_tried": 7, "largest_move_of_the_rest_Å": 0.81, "doubts": ["Some of these results are doubtful; see the notes after them."], "notes_on_the_results": {"doubts": ["It's magnetic in r²SCAN+rVV10 (1.6 μB over all atoms) but hardly or not at all in RPBE, so that may be r²SCAN's known excess of magnetism."]}}, {"leaves_as": "PtO₂(g)", "its_unpaired_electrons_in_r²SCAN+rVV10": 0, "energy_eV": {"r²SCAN+rVV10": 4.69, "RPBE": 1.98, "rev-vdW-DF2": 3.75}, "methods_on_the_sign": "they agree", "bonds_cut": {"Pt–O": 6, "Pt–Pt": 2}, "net_bonds_gained_by_the_rest": {"Pt–Pt": 2, "Pt–O": -1}, "its_ligands": "It had 2 of its 2 ligands already.", "atoms_tried": 7, "largest_move_of_the_rest_Å": 1.15}], "from_the_starting_surface": [{"leaves_as": "Pt(g)", "its_unpaired_electrons_in_r²SCAN+rVV10": 2, "energy_eV": {"r²SCAN+rVV10": 7.4, "RPBE": 5.82, "rev-vdW-DF2": 7.03}, "methods_on_the_sign": "they agree", "bonds_cut": {"Pt–Pt": 9}, "atoms_tried": 1, "largest_move_of_the_rest_Å": 0.11, "doubts": ["Some of these results are doubtful; see the notes after them."], "notes_on_the_results": {"doubts": ["It's magnetic in r²SCAN+rVV10 (11.0 μB over all atoms) but hardly or not at all in RPBE, so that may be r²SCAN's known excess of magnetism."]}}]}, "the_modified_layer": {"about": "All in r²SCAN+rVV10, as means over each group. For the surface's own atoms, two numbers are the values before and after the modification. Bonds are judged by distance. A back bond joins two of the starting surface's atoms, other than H and terminal groups, and counts as broken once it's 25% longer or another atom has gone into it. ICOHP (more negative for a stronger covalent bond, and not a bond energy) and the bond order ICOBI come from our DFT code's own, still provisional projection, and compare only between bonds of the same elements. Bader's charges are left out where their basins are in doubt. Löwdin's depend on the projection, and show only trends.", "added_atoms": [{"atoms": "8 O, bonded to 3 Pt", "height_over_those_Å": 0.71, "Bader_charge_e": -0.8, "Löwdin_charge_e": -0.68, "O–Pt": {"length_Å": 2.03, "range_Å": [1.97, 2.1], "ICOHP_eV": -3.32, "ICOBI": 0.45}}, {"atoms": "4 O, bonded to 3 Pt, with at least one of those over 0.6 Å above it", "height_over_those_Å": 0.22, "Bader_charge_e": -0.84, "Löwdin_charge_e": -0.72, "O–Pt": {"length_Å": 2.016, "range_Å": [1.97, 2.12], "ICOHP_eV": -3.37, "ICOBI": 0.42}}], "lowest_and_highest_added_atom_over_the_starting_top_Å": [-0.37, 2.18], "mean_distance_to_the_nearest_like_added_atom_Å": {"O": 2.62}, "the_surface's_atoms": [{"atoms": "5 Pt, bonded to 1 O of the added atoms", "rise_Å": -0.02, "Bader_charge_e": [-0.02, 0.31], "change_of_Löwdin_charge_e": 0.28, "size_of_the_Hirshfeld_moment_μB": [0.21, 0], "back_bonds_an_atom": {"before": 10.2, "kept": 9.4, "broken": 0.8}, "kept_back_bonds": {"to": "Pt", "length_Å": [2.778, 2.834], "ICOHP_eV": [-1.06, -0.96], "ICOBI": [0.169, 0.16]}}, {"atoms": "2 Pt, bonded to 2 O of the added atoms", "rise_Å": -0.05, "Bader_charge_e": [-0.06, 0.45], "change_of_Löwdin_charge_e": 0.44, "size_of_the_Hirshfeld_moment_μB": [0.18, 0], "back_bonds_an_atom": {"before": 9.0, "kept": 8.0, "broken": 1.0}, "kept_back_bonds": {"to": "Pt", "length_Å": [2.783, 2.866], "ICOHP_eV": [-1.07, -0.9], "ICOBI": [0.182, 0.171]}}, {"atoms": "2 Pt, bonded to 3 O of the added atoms", "rise_Å": 0.11, "Bader_charge_e": [-0.05, 0.82], "change_of_Löwdin_charge_e": 0.73, "size_of_the_Hirshfeld_moment_μB": [0.18, 0], "back_bonds_an_atom": {"before": 9.0, "kept": 6.0, "broken": 3.0}, "kept_back_bonds": {"to": "Pt", "length_Å": [2.783, 2.839], "ICOHP_eV": [-1.08, -0.85], "ICOBI": [0.184, 0.147]}}, {"atoms": "4 lifted Pt, bonded to 4 O of the added atoms", "rise_Å": 1.84, "Bader_charge_e": [-0.05, 1.09], "change_of_Löwdin_charge_e": 0.9, "size_of_the_Hirshfeld_moment_μB": [0.18, 0], "back_bonds_an_atom": {"before": 9.0, "kept": 4.0, "broken": 5.0}, "kept_back_bonds": {"to": "Pt", "length_Å": [2.776, 3.03], "ICOHP_eV": [-1.17, -0.24], "ICOBI": [0.203, 0.074]}}, {"atoms": "1 Pt, bonded to 5 O of the added atoms", "rise_Å": 0.63, "Bader_charge_e": [-0.06, 1.41], "change_of_Löwdin_charge_e": 1.23, "size_of_the_Hirshfeld_moment_μB": [0.18, 0], "back_bonds_an_atom": {"before": 9.0, "kept": 7.0, "broken": 2.0}, "kept_back_bonds": {"to": "Pt", "length_Å": [2.784, 3.246], "ICOHP_eV": [-1.06, -0.17], "ICOBI": [0.179, 0.064]}}], "broken_back_bonds_in_the_cell": 22, "the_cell's_net_and_summed_absolute_moments_μB": {"before": [14.55, 14.5]}}, "levels_eV": {"work_function_before_and_after": {"r²SCAN+rVV10": [5.79, 6.27], "RPBE": [5.5, 5.87], "rev-vdW-DF2": [5.93, 6.28]}, "its_change": {"r²SCAN+rVV10": 0.48, "RPBE": 0.37, "rev-vdW-DF2": 0.36}}, "other_structures": {"others_that_r²SCAN+rVV10_relaxed_to_within_0.01_to_0.2_eV_a_cell": 1}, "structure": {"about": "Relaxed in r²SCAN+rVV10, in Cartesian Å, and without its 36 deepest atoms.", "cell": [[9.615, 0.0, 0.0], [-4.807, 8.327, 0.0], [0.0, 0.0, 29.0]], "added": ["O 4.80 2.79 13.23", "O -2.26 4.42 13.17", "O 2.10 1.39 13.17", "O 6.06 0.60 12.98", "O -1.22 7.25 12.95", "O -0.86 1.91 12.95", "O 4.70 5.69 12.49", "O 2.33 4.32 12.49", "O -3.92 7.86 11.88", "O -0.04 4.54 11.88", "O 5.83 3.79 10.68", "O 3.41 2.39 10.68"], "others": ["Pt 4.07 0.94 13.13", "Pt 6.77 2.49 13.13", "Pt -3.03 6.27 12.64", "Pt 0.89 2.98 12.64", "Pt 4.09 4.01 11.67", "Pt 2.09 0.94 11.16", "Pt -1.86 4.21 11.16", "Pt -0.78 7.20 11.02", "Pt 8.57 1.50 11.02", "Pt 6.30 0.19 11.02", "Pt 1.60 5.53 10.99", "Pt 4.02 6.92 10.99", "Pt 0.81 6.92 8.87", "Pt 3.21 8.31 8.87", "Pt -1.60 5.55 8.87", "Pt 0.79 1.38 8.87", "Pt 3.23 5.51 8.82", "Pt -1.61 2.81 8.80", "Pt 3.17 0.02 8.80", "Pt 0.79 4.12 8.79", "Pt -3.97 6.92 8.79", "Pt 3.19 2.79 8.74", "Pt 5.60 4.18 8.74", "Pt 5.60 1.39 8.74"]}, "notes_on_the_results": {"doubts": ["Of the starting surface: It's magnetic in r²SCAN+rVV10 (14.5 μB over all atoms) but hardly or not at all in RPBE, so that may be r²SCAN's known excess of magnetism."]}, "run_times": ["r²SCAN+rVV10 relaxation of the starting surface in our DFT code, with other functionals' single points (60 atoms): 2,117 s on 16 vCPUs (AMD EPYC).", "r²SCAN+rVV10 relaxations of a gas in our DFT code, with other functionals' single points, 6 runs (1 to 3 atoms): 29 to 1,999 s each on 8 vCPUs (AMD EPYC).", "relaxations with the treatment undone, on the learned potential PET-MAD-S (1.6): 34 s on 32 vCPUs (AMD EPYC).", "r²SCAN+rVV10 relaxations of the surfaces that products leave behind, in our DFT code, with other functionals' single points, 2 runs (59 to 71 atoms): 1,170 to 6,784 s each on 32 vCPUs (AMD EPYC).", "basin hopping on the learned potentials PET-MAD-XS and PET-MAD-S (1.6), 2 runs (72 atoms): 1,228 to 2,111 s each on 16 vCPUs (AMD EPYC, Intel Xeon).", "random changes to structures, with no calculation: 9 s on 4 vCPUs (AMD EPYC).", "relaxations with a learned potential, and not DFT, 4 runs (72 atoms): 1 to 29 s each on one shared H100.", "r²SCAN+rVV10 relaxations of a coverage's candidates in our DFT code, with other functionals' single points (72 atoms): 7,325 s on 32 vCPUs (AMD EPYC)."]}